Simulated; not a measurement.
{"formula": "LaNi2O4", "space_group": "C2/c", "property": "band gap and magnetic moments under pressure", "method": {"name": "r²SCAN+U (U = 2.4 eV on Ni), from cells of slightly less and more volume with the shape and atoms relaxed, at 0 K", "program": "dft", "known_error": "In our tests of r²SCAN on nine mostly stiff crystals without moments, the gap's dE/d ln V was on average 1.0 eV from the measured one and its dE/dP 7 meV per GPa, though a soft crystal's error per GPa can be many times that, and those tests say nothing of a magnet's slopes."}, "notes": ["The remaining notes are on the crystal's structure and ground state.", "In our tests on oxides of divalent Mn or Ni, the gap in r²SCAN with a U was mostly too narrow, by up to 1.8 eV.", "r²SCAN+U can choose the wrong magnetic order, or give one to a crystal that really has none.", "With a U, an order of the d orbitals can distort a crystal far more than it really does."], "caution": "Some of these results are doubtful; see the notes after them.", "values": {"gap_slope_with_pressure_meV_per_GPa": -1.0, "gap_slope_with_log_volume_eV": 0.15, "least_direct_gap_slope_with_log_volume_eV": 0.17, "log_moment_slope_with_log_volume": 0.16, "hydrostatic_bulk_modulus_GPa": 141}, "structure": {"cell": {"a": 7.595, "b": 9.852, "c": 5.862, "beta": 129.94}, "sites": [["La", "4e", 0, 0.3708, 0.25], ["Ni", "4a", 0, 0, 0], ["Ni", "4c", 0.25, 0.25, 0], ["O", "8f", 0.1054, 0.1795, 0.5988], ["O", "8f", 0.2143, 0.4338, 0.8058]], "relaxed_in": "r²SCAN+U (U = 2.4 eV on Ni)", "starting_structure": "a guess, made by putting other elements into another crystal's structure, and relaxing or resizing it with learned potentials"}, "ground_state": {"method": "r²SCAN+U", "program": "dft", "energy_above_hull_meV_per_atom": 148, "band_gap_eV": 0.89, "magnetic_order": "ferromagnetic"}, "notes_on_the_results": {"notes": ["With 2% less and more volume (steps of 0.02 in ln V), and the shape and atoms relaxed, in the same magnetic order, the pressure changes by +2.94 and −2.71 GPa, which is a bulk modulus of 141 GPa. Each 1% of volume changes a by 0.57%, b by 0.12% and c by 0.56%, and the angles too.", "The r²SCAN+U gap changes by −5 meV when squeezed and by +1 meV when stretched, so dE/d ln V is 0.15 eV and dE/dP is −1.0 meV per GPa. The two sides differ, so that slope is rough.", "The gap stays direct, so the least direct gap has nearly the same slope.", "The integral of the spin density's size, which is 0.46 μB per atom, changes by −0.30% when squeezed and by +0.34% when stretched, so d ln m/d ln V is 0.16. The net moment doesn't change.", "A slope of under 1 eV in the volume is within the method's error, so even its sign is unsure.", "The remaining notes are on the crystal's structure and ground state.", "The crystal's relaxation began in space group I4_1/a with 14 atoms in the primitive cell, and didn't keep that symmetry.", "The gap depends on the magnetic order: on the k-points of the final runs in r²SCAN+U, an order with opposed spins at +1.3 meV per Ni has a gap about 0.4 eV wider than the given order's."]}, "run_times": {"this_property": ["r²SCAN+U relaxation in a fixed cell, 9 runs (14 atoms, 252 k-points, spin-polarised): from 31 s (1 step) to 1.9 min (5 steps) on 16 vCPUs (AMD EPYC), summing to 10 min.", "r²SCAN+U single point with band energies, 3 runs (14 atoms, 252 k-points, bands at 121 k-points, spin-polarised): 27 to 48 s each on 16 vCPUs (AMD EPYC), summing to 1.8 min.", "Together these used 3.2 vCPU-hours."]}}